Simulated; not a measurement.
{"formula": "TbPaGe2O8", "space_group": "I-4m2", "property": "band gap", "method": {"name": "HSE06, without phonons or spin–orbit coupling, but for the values that name the coupling", "program": "our DFT code", "known_error": "In our three tests on gaps that end in an empty f level, HSE06 without spin–orbit coupling lay 0 to 1.1 eV above the measured optical gap."}, "notes": ["Real 4f levels can lie within the gap, and absorb light below it.", "Coordinates of k are in the reciprocal axes of the conventional cell.", "The remaining notes are on the crystal's structure and ground state.", "Few compounds of Pa have been made, so a missing competing phase is likelier than usual.", "Tb is calculated as trivalent, with its 4f electrons held in the core, so their moment and levels are left out. Its PAW file is pslibrary's, regenerated with an added f projector that was set by agreement with VASP.", "The ground state's values with spin–orbit coupling are our DFT code's without it, plus the changes that VASP finds in r²SCAN, since our DFT code can't add it with our PAW files that hold 4f electrons in the core."], "caution": "The crystal's structure or ground state is in some doubt; see the notes after the results.", "structure": {"cell": {"a": 7.039, "c": 6.414}, "sites": [["Tb", "2a", 0, 0, 0], ["Pa", "2c", 0, 0.5, 0.25], ["Ge", "2b", 0, 0, 0.5], ["Ge", "2d", 0, 0.5, 0.75], ["O", "8i", 0.1882, 0, 0.6788], ["O", "8i", 0.319, 0, 0.063]], "relaxed_in": "r²SCAN", "starting_structure": "a calculated one from the Alexandria database"}, "values": {"band_gap_eV": 4.96, "gap_type": "indirect, but nearly direct", "valence_top_at": "zone-boundary point k = (1, 0, 0)", "conduction_bottom_at": "zone-boundary point k = (0.5, 0, 0.5)", "least_direct_gap_eV": 4.98, "least_direct_gap_at": "zone-boundary point k = (0.5, 0, 0.5)", "band_gap_with_spin_orbit_eV": 4.55, "least_direct_gap_with_spin_orbit_eV": 4.58}, "ground_state": {"method": "r²SCAN", "program": "our DFT code", "energy_above_hull_meV_per_atom": 23, "band_gap_eV": 3.55, "band_gap_with_spin_orbit_eV": 3.14, "magnetic_order_without_4f_moments": "none"}, "notes_on_the_results": {"notes": ["The gap with spin–orbit coupling is HSE06's, less the 0.41 eV that the coupling takes from the gap in VASP's r²SCAN on this structure. That is only an estimate, and may be too wide, since VASP's band edges weren't searched for. The least direct gap with it is estimated in the same way. The coupling can't be added in our DFT code, since our PAW files with 4f electrons in the core are only scalar-relativistic.", "The remaining notes are on the crystal's structure and ground state.", "Tb's filled 4f level can really lie above the anions' bands, and narrow the gap greatly. Tb₂O₃'s measured optical gap is 3.8 eV (quoted by Gillen et al., arXiv:1208.0503), while in our test HSE06 gave 5.1 with Tb's 4f shell frozen.", "The ground state's band edges weren't searched for again with spin–orbit coupling, so its gap with that may be too wide."]}, "run_times": {"this_property": ["Our DFT code, HSE06 single point with band energies (12 atoms, 32 k-points, bands at 2 k-points): 26 s on 16 vCPUs (Intel Xeon)."]}}